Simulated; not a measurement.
{"formula": "KI", "space_group": "Fm-3m", "property": "a U for most anions' p and metals' d shells, and the gap", "method": {"name": "ACBN0, starting from the crystal as relaxed in r²SCAN+rVV10", "program": "Octopus 16.4; Quantum ESPRESSO 7.5", "run_in": "PBEsol+U by ACBN0", "as_run": ["Octopus calculated a U, less its J, for each shell below, from its own orbitals and occupations by ACBN0, self-consistently in PBEsol, without spin or spin–orbit coupling and with no atom moved."], "by_quantity": ["band gap: PBEsol with ACBN0's U's"], "in_general": "ACBN0 gives most anions' p shells and most metals' filled or filling d shells a U, from their Hartree–Fock energy, self-consistently in PBEsol without spin–orbit coupling. Its orbitals aren't orthogonalised, which can change gaps by 1 eV. A magnet starts from its ground state's order, and its orbitals' states aren't searched. On 67 crystals, four magnetic, our tests missed measured gaps by 0.5 eV on average, and by up to 2.4. Octopus calculates the U's and the bands, and Quantum ESPRESSO checks the gap with the same U's. Our own scripts read the gaps from them."}, "notes": ["Octopus calculated a U, less its J, for each shell below, from its own orbitals and occupations by ACBN0, self-consistently in PBEsol, without spin or spin–orbit coupling and with no atom moved.", "Hubbard U: I 5p 5.24 eV. No other shell gets one. A state counts towards a U by its share on that shell, so the U is smaller, often by half, where the shell's band mixes with another.", "The band edges were sought on the k-mesh, and at the ground state's own edges and nearest valleys."], "values": {"band_gap_by_ACBN0_in_eV": 6.06, "mean_U_of_the_most_electronegative_anion's_p_shell_by_ACBN0_in_eV": 5.2}, "structure": {"cell": {"a": 7.006}, "sites": [["K", "4a", 0, 0, 0], ["I", "4b", 0.5, 0.5, 0.5]], "relaxed_in": "r²SCAN+rVV10", "starting_structure": "a measured one from the Crystallography Open Database"}, "notes_on_the_results": {"notes": ["Band gap: those U's give 6.06 eV (Quantum ESPRESSO, which checks it, gives 6.03 eV). It is direct. In plain PBEsol, on the same structure, the gap is 3.87 eV."]}, "run_times": {"this_calculation": ["Octopus, PBEsol ACBN0 self-consistent DFT+U ground state with a second run without U (2 atoms, 4×4×4 k-mesh, 30×30×30 real-space grid): 80 s on 16 vCPUs (AMD EPYC)."]}}